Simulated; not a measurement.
{"formula": "Fe2Mo3O8", "space_group": "P6_3mc", "property": "relaxed structure and ground state", "method": {"name": "optB86b-vdW", "program": "VASP 6.6.1", "in_general": "The crystal is relaxed with density functional theory in VASP, a plane-wave PAW code, using optB86b-vdW, a nonlocal van der Waals functional, with spin. DFT starts from a learned potential's guess (PET-MAD or PET-OMat) where that lies near the starting structure, and from the starting structure too where the guess goes far. A few collinear magnetic orders are tried wherever a moment survives, and the relaxation keeps the starting symmetry unless such an order lowers it. All this is at 0 K, for perfectly ordered crystals, without zero-point energy, spin–orbit coupling or a Hubbard U. VASP gives the energies, forces and stresses, and our own optimiser moves the atoms and the cell, with the stress corrected for the finite cutoff.", "caveats": ["This functional's exchange is a GGA's, which makes a magnetic insulator's gap far too narrow, or closes it. In our test rev-vdW-DF2 gave NiCl₂ 1.0 eV, where HSE06 gave 4.2.", "The ground state's runs didn't search the filling of the open d or f shell, so a state of lower energy, perhaps with a gap, may have been missed."]}, "notes": ["This functional's exchange is a GGA's, which makes a magnetic insulator's gap far too narrow, or closes it. In our test rev-vdW-DF2 gave NiCl₂ 1.0 eV, where HSE06 gave 4.2."], "structure": {"cell": {"a": 5.787, "c": 9.837}, "sites": [["Fe", "2b", "1/3", "2/3", 0], ["Fe", "2b", "1/3", "2/3", 0.4267], ["Mo", "6c", 0.1453, 0.8547, 0.6964], ["O", "2a", 0, 0, 0.0531], ["O", "2b", "1/3", "2/3", 0.801], ["O", "6c", 0.1693, 0.8307, 0.3162], ["O", "6c", 0.4898, 0.5102, 0.5771]], "relaxed_in": "optB86b-vdW", "starting_structure": "a measured one from the Crystallography Open Database", "before_relaxation": {"space_group": "P6_3mc", "cell": {"a": 5.781, "c": 10.06}, "sites": [["Fe", "2b", "1/3", "2/3", 0], ["Fe", "2b", "1/3", "2/3", 0.4384], ["Mo", "6c", 0.146, 0.854, 0.7004], ["O", "2a", 0, 0, 0.0581], ["O", "2b", "1/3", "2/3", 0.8018], ["O", "6c", 0.1665, 0.8335, 0.3152], ["O", "6c", 0.4872, 0.5128, 0.5859]]}}, "values": {"volume_Å3_per_atom": 10.97, "density_g_per_cm3": 6.14, "band_gap_eV": 0.0, "magnetic_order": "antiferromagnetic", "net_spin_moment_μB_per_formula_unit": 0.0, "largest_atomic_spin_moment_μB": 3.29}, "measured": ["Measured at an unlisted temperature: a = 5.781 Å and c = 10.060 Å (Kanazawa and Sasaki, Acta Crystallographica C, 1986; COD 9007714). The relaxed volume is 2.0% smaller. In the measured cell, the relaxed fractional coordinates put every atom within 0.08 Å of its measured place."], "notes_on_the_results": {"notes": ["Relaxed Fe₂Mo₃O₈: space group P6_3mc, 26 atoms in the primitive cell, 10.97 Å³ per atom, 6.14 g/cm³", "Neighbours: Fe1 has 4 O (3 at 1.93 and 1 at 1.96 Å) [FeO₄ tetrahedron, angles 106 to 113°]. Fe2 has 6 O (3 at 1.97 and 3 at 2.16 Å) [FeO₆ octahedron, angles 78 to 94°]. Mo has 6 O at 1.98 to 2.15 Å and 2 Mo at 2.52 Å [MoO₆ octahedron, angles 79 to 101°]. O1 has 3 Mo at 2.03 Å. O2 has 1 Fe at 1.96 Å and 3 Mo at 2.15 Å. O3 has 1 Fe at 1.97 Å and 2 Mo at 1.98 Å. O4 has 2 Fe at 1.93 and 2.16 Å and 2 Mo at 2.11 Å. The shortest Fe–Mo distance is 3.25 Å and Fe–Fe 3.42 Å.", "DFT ends in this structure both from the starting structure and from a learned potential's guess.", "Elemental Fe couldn't be calculated in optB86b-vdW, so there is no formation energy.", "Magnetism: antiferromagnetic, with no net moment. Spins are opposed in all of the Fe1–Fe2 pairs at 3.42 Å and in none at 4.20 Å. The spins form alternating (100) layers, 1.7 to 3.3 Å apart. The moments within atomic spheres, whose radii are about 0.4 of each atom's shortest bond and so grow with it, are Fe1 ±3.23, Fe2 ±3.29, Mo ±0.07, O2 ±0.06, O3 ±0.04, O4 ±0.05 μB.", "This is the lowest state found from 17 collinear starts. On the structure relaxed from parallel spins, rougher runs with fewer k-points give the states these energies in meV per Fe, by the share of pairs that are opposed: this order (all of Fe1–Fe2 at 3.41 Å, none at 4.26 Å and all of Fe1–Fe1 at 5.97 Å), −3.8; parallel, 0; half of Fe1–Fe2 at 3.41 Å, half at 4.26 Å and none of Fe1–Fe1 at 5.97 Å, +1.4. With each relaxed and with the full k-points, this state lies 12.7 meV per Fe below parallel spins. The list leaves out further states, from +1.7 up.", "The Fe ions lie on a symmetry axis with their d level partly filled. Uniform strains that split it led to no clearly lower state, but no run started from a Jahn–Teller distortion that alternates from ion to ion. So optB86b-vdW could have missed a gap that needs such a distortion, or an order of the orbitals or charges.", "Band gap (optB86b-vdW): none, or under 0.05 eV, as the valence and conduction bands touch or nearly do. The density of states at the Fermi level, averaged over about 0.1 eV, is 0.83 per eV per atom."]}, "run_times": {"this_calculation": ["VASP, optB86b-vdW single point, 29 runs: from 2.0 min (26 atoms, 75 k-points, light settings) to 64 min (52 atoms, 72 k-points, spin-polarised, light settings) on 32 vCPUs, summing to 5.6 h.", "The learned potential PET-OMat, finite-difference Hessian to precondition DFT's relaxation, 8 runs (26 atoms): 10 to 13 s each on 4 vCPUs, summing to 92 s.", "VASP, optB86b-vdW relaxation, 8 runs (26 atoms, spin-polarised): from 14 min (48 k-points, 5 steps) to 4.0 h (100 k-points, 22 steps) on 32 vCPUs, summing to 7.5 h.", "VASP, optB86b-vdW single point with band energies (26 atoms, 196 k-points, bands at 78 k-points, spin-polarised): 27 min on 32 vCPUs (Intel Xeon).", "Together these used 434 vCPU-hours."]}}